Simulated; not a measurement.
{"formula": "SnVSe2", "space_group": "R-3m", "property": "relaxed structure and formation energy", "method": {"name": "r²SCAN", "program": "dft", "known_error": "On magnetic metals in our tests, it missed measured formation enthalpies by 0.08 eV per atom and volumes by 2% on average. Its competing phases and elements may have used any of our builds. Put on one zero, their energies agreed within 0.13 meV per atom in nine of ten, but about one magnetic run in fifty ended in another state."}, "notes": ["A learned potential took the relaxation's first steps, and DFT finished it. No distortion of lower symmetry was looked for, except any that an order of spins or orbitals brings, so the crystal may be unstable against one.", "The values with spin–orbit coupling rest on a further run, with no atom moved and the spins started along c. All the others leave it out.", "The hull is built from a list of measured and predicted phases of these elements, in the same method. Most of those were relaxed by a learned potential and then loosely by DFT, which in a few left the potential's cell as it was.", "In our tests the cohesive energies of 22 transition metals missed by 0.4 eV per atom on average, and a compound carries its elements' errors in proportion.", "The states at the Fermi level are averaged over about 0.1 eV.", "The formation energy is relative to grey Sn, bcc V and trigonal Se.", "Without a U, r²SCAN can turn an insulating sulfide or selenide with moments into a metal, as r²SCAN did GaV₄S₈ in our tests, though most such metals had no gap in HSE06 either.", "r²SCAN can give a metal moments that are too large, or that the real one lacks, and can choose the wrong order."], "values": {"formation_energy_eV_per_atom": -0.623, "energy_above_hull_meV_per_atom": 140, "cohesive_energy_eV_per_atom": 3.87, "band_gap_eV": 0.0, "states_at_fermi_level_per_eV_per_atom": 0.57, "unenhanced_sommerfeld_coefficient_mJ_per_K2_per_mol_of_atoms": 1.35, "density_g_per_cm3": 5.82, "volume_Å3_per_atom": 23.38, "magnetic_order": "antiferromagnetic", "kind_of_order_is_decided_in_this_method": true, "net_moment_μB_per_formula_unit": 0.0, "formation_energy_with_spin_orbit_eV_per_atom": -0.62, "band_gap_with_spin_orbit_eV": 0.0, "states_at_fermi_level_with_spin_orbit_per_eV_per_atom": 0.61, "dimensions_of_bonding": 3, "is_polar": false, "nearest_neighbours_Å": {"V–Se": 2.52, "Sn–Se": 2.93}, "neighbours": {"Sn": "2 Se at 2.93 Å (180° apart) and 6 Sn at 3.49 Å", "V": "6 Se at 2.52 Å [VSe₆ octahedron]", "Se": "3 V at 2.52 Å and 1 Sn at 2.93 Å"}, "shortest_distances_of_other_pairs_Å": {"V–V": 3.49}, "lowest_mixture_of_other_formulas": [{"formula": "V3Se4", "space_group": "C2/m", "share_of_atoms": 0.583, "formation_energy_eV_per_atom": -1.047, "structure_is_from": "the Materials Project"}, {"formula": "SnSe", "space_group": "Pnma", "share_of_atoms": 0.333, "formation_energy_eV_per_atom": -0.455, "structure_is_from": "the Materials Project"}, {"formula": "Sn", "share_of_atoms": 0.083}], "energy_above_that_mixture_meV_per_atom": 140}, "structure": {"cell": {"a": 3.488, "c": 26.62}, "sites": [["Sn", "3a", 0, 0, 0], ["V", "3b", 0, 0, 0.5], ["Se", "6c", 0, 0, 0.1099]], "relaxed_in": "r²SCAN", "before_relaxation": {"source": "a calculated one from the Alexandria database", "space_group": "R-3m", "cell": {"a": 3.357, "c": 27.554}, "sites": [["Sn", "3a", 0, 0, 0], ["V", "3b", 0, 0, 0.5], ["Se", "6c", 0, 0, 0.1098]]}}, "notes_on_the_results": {"notes": ["Through its 6 Se, V shares edges with 6 V. That count leaves out Sn.", "Another structure of this formula, one from Alexandria in space group P-6m2, lies 6 meV per atom below the crystal. That structure has a formation energy of −0.629 eV per atom and 22.5 Å³ per atom, and is listed with 4 atoms in its primitive cell. On its own mesh of k-points, that structure's gap is zero in r²SCAN (a full calculation may find another magnetic order, and a gap that differs by about 1 eV).", "The starting structure's symmetry leaves electrons in a partly filled degenerate level, so strains that split it were tried too, and led to this state.", "A distortion to a lower symmetry strains the crystal by up to 2.0% and shifts atoms by up to 0.03 Å, which is averaged out in the structure that is given. Before that averaging, V has 6 Se (4 at 2.51 and 2 at 2.54 Å)."]}, "run_times": {"relaxation_and_ground_state": ["The learned potential PET-OMat, first guess at the structure, which DFT may not use (4 atoms): 11 s on 4 vCPUs (Intel Xeon).", "r²SCAN single point, 7 runs (spin-polarised): from 7 s (4 atoms, 98 k-points) to 80 s (8 atoms, 289 k-points, light settings) on 4 vCPUs (Intel Xeon), summing to 4.4 min.", "r²SCAN relaxation, 2 runs (4 atoms, spin-polarised): 42 s (578 k-points, 5 steps) and 2.1 min (2,700 k-points, 4 steps) on 16 vCPUs (Intel Xeon).", "r²SCAN single point, 7 runs (4 atoms, light settings): from 7 s (578 k-points) to 18 s (576 k-points, spin-polarised) on 4 vCPUs (Intel Xeon), summing to 1.8 min.", "r²SCAN single point, 16 runs (spin-polarised): from 5 s (8 atoms, 128 k-points, light settings) to 2.0 min (16 atoms, 400 k-points, light settings) on 16 vCPUs, summing to 8.0 min.", "r²SCAN relaxation, 10 runs (spin-polarised): from 15 s (4 atoms, 432 k-points, 7 steps) to 3.7 min (8 atoms, 1,568 k-points, 7 steps) on 16 vCPUs (Intel Xeon), summing to 9.6 min.", "r²SCAN single point with band energies (8 atoms, 480 k-points, bands at 327 k-points, spin-polarised): 30 s on 16 vCPUs (Intel Xeon).", "r²SCAN single point with density of states (8 atoms, 120 k-points, 960-point k-mesh for the density of states, spin-polarised): 16 s on 16 vCPUs (Intel Xeon).", "r²SCAN+SOC single point with density of states (8 atoms, 120 k-points, 960-point k-mesh for the density of states): 1.7 min on 16 vCPUs (Intel Xeon).", "Together these used 6.5 vCPU-hours."]}}